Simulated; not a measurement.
{"formula": "Na10EuSn12", "space_group": "I-43m", "property": "band gap", "method": {"name": "HSE06, without phonons or spin–orbit coupling, but for the values that name the coupling", "program": "dft", "known_error": "In our tests on three rock-salt chalcogenides of divalent europium, HSE06's gap was 1 to 1.5 eV narrower than the measured one, and we have no test on its other compounds."}, "notes": ["Whether the gap is direct is judged in the zone of the magnetic cell, which is twice as large as the crystal's primitive cell and folds its bands.", "That is with the moments along c, and is only an estimate, since a magnet's band edges may be other states in the two methods.", "The remaining notes are on the crystal's structure and ground state.", "r²SCAN puts Eu's filled 4f levels too high, which narrows the gap of a compound of divalent Eu or closes it, and its volume can be 5% too small.", "r²SCAN can choose the wrong magnetic order, or give one to a crystal that really has none."], "caution": "The crystal's structure or ground state is in some doubt; see the notes after the results.", "structure": {"cell": {"a": 11.233}, "sites": [["Na", "8c", 0.1942, 0.1942, 0.1942], ["Na", "12d", 0.25, 0.5, 0], ["Eu", "2a", 0, 0, 0], ["Sn", "24g", 0.0912, 0.0912, 0.7211]], "relaxed_in": "r²SCAN", "starting_structure": "a measured one from the Crystallography Open Database"}, "values": {"band_gap_eV": 1.03, "gap_type": "indirect, but nearly direct", "least_direct_gap_eV": 1.05, "band_gap_with_spin_orbit_eV": 0.8}, "ground_state": {"method": "r²SCAN", "program": "dft", "energy_above_hull_meV_per_atom": 0, "band_gap_eV": 0.61, "band_gap_with_spin_orbit_eV": 0.38, "magnetic_order": "antiferromagnetic"}, "notes_on_the_results": {"notes": ["The gap with spin–orbit coupling is HSE06's, less the 0.23 eV that the coupling takes from the gap in r²SCAN on this structure.", "The remaining notes are on the crystal's structure and ground state.", "The spins lie 9.7 Å or more apart and hardly couple, so they would be paramagnetic at all but the lowest temperatures.", "The ground state's band edges weren't searched for again with spin–orbit coupling, so its gap with that may be too wide."]}, "run_times": {"this_property": ["HSE06 single point with band energies (46 atoms, 4 k-points, bands at 3 k-points, spin-polarised): 2.8 min on 32 vCPUs (AMD EPYC).", "PBEsol+U single point (46 atoms, 4 k-points, spin-polarised): 33 s on 4 vCPUs (AMD EPYC).", "HSE06 single point (46 atoms, 4 k-points, spin-polarised): 6.3 min on 32 vCPUs (AMD EPYC).", "Together these used 4.9 vCPU-hours."]}}